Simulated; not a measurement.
{"formula": "ZrCo2Si2", "space_group": "I4/mmm", "property": "vacancy", "of": {"defect": "Zr vacancy", "charge": 0}, "method": {"name": "r²SCAN supercell, relaxed in a fixed cell", "program": "dft", "known_error": "In 25 pure metals the vacancy's energy was 0.3 eV from the measured one on average and up to 1.1 eV off; no alloy or metallic compound was checked, and of magnetic compounds only two oxides, whose O vacancies were 0.3 and 0.9 eV too high."}, "notes": ["It is in a supercell of 60 atoms that repeats every 9.6 Å.", "In the compound the chemical potential of Zr is at most its element's, and wherever it is lower, the vacancy costs less by as much."], "structure": {"cell": {"a": 3.72, "c": 9.598}, "sites": [["Zr", "2a", 0, 0, 0], ["Co", "4d", 0, 0.5, 0.25], ["Si", "4e", 0, 0, 0.3772]], "relaxed_in": "r²SCAN", "starting_structure": "a calculated one from the Materials Project"}, "values": {"formation_energy_with_its_atom_put_in_its_element_eV": 4.41, "the_same_with_no_atom_moved_eV": 4.55, "element_as": "ω-Zr (space group P6/mmm, lower in r²SCAN than its usual form)", "change_of_net_moment_muB": 0.0}, "ground_state": {"method": "r²SCAN", "program": "dft", "energy_above_hull_meV_per_atom": 0, "magnetic_order": "none"}, "notes_on_the_results": {"notes": ["Relaxing moves the nearest atoms: 8 Si by 0.05 Å inwards; 8 Co by 0.03 Å outwards.", "A learned potential (PET-OMat) gave DFT its first guess, and found no other low minimum by pushing the atoms around this vacancy."]}, "run_times": {"this_property": ["The learned potential PET-OMat, relaxations of a supercell with a vacancy (59 atoms, 1 defect position): 47 s on 16 vCPUs (AMD EPYC).", "r²SCAN relaxation in a fixed cell, 2 runs (3×3×3 k-mesh, 4 steps): 17 s (60 atoms) and 23 s (59 atoms) on 16 vCPUs (AMD EPYC).", "r²SCAN single point, 5 runs: from 15 s (59 atoms, 3×3×3 k-mesh) to 54 s (59 atoms, 180 k-points) on 16 vCPUs (AMD EPYC), summing to 2.7 min.", "r²SCAN single point (5 atoms, 324 k-points): 7 s on 4 vCPUs (AMD EPYC).", "Together these used 67 vCPU-minutes.", "Its runs, timed or not, include those on the perfect crystal, but not any shared ones behind its element's energy."]}}